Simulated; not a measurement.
{"formula": "Nb6FeIr", "space_group": "Pm-3", "property": "magnetic ordering temperature, exchange couplings and magnons", "method": {"name": "r²SCAN linear response, with a classical Monte Carlo", "program": "The DFT code and UppASD 6.0.2"}, "notes": ["The spins are turned slightly, with all the electrons free to relax, and the energy is mapped on E = −Σ J e·e over pairs of unit vectors, so a positive J favours parallel spins.", "The Curie–Weiss temperature is much rougher than an ordering temperature, and can have the wrong sign where couplings compete.", "A coupling's neighbours are the number of such pairs that an atom of its first site has, on average.", "The values leave out spin–orbit coupling.", "The remaining notes are on the crystal's structure and ground state.", "r²SCAN puts the magnetic metals Cr, Fe and Co too low in energy beside many of their compounds, so one that has been made can seem unstable, most of all where that element is among its competing phases.", "r²SCAN can give a metal moments that are too large, or that the real one lacks, and can choose the wrong order."], "caution": "Some of these results are doubtful; see the notes after them.", "structure": {"cell": {"a": 5.129}, "sites": [["Nb", "6f", 0.2492, 0, 0.5], ["Fe", "1a", 0, 0, 0], ["Ir", "1b", 0.5, 0.5, 0.5]], "relaxed_in": "r²SCAN", "starting_structure": "a calculated one, made by putting other elements into a structure from the Materials Project or the Crystallography Open Database and relaxing it with the learned potential PET-OMat"}, "values": {"neel_temperature_K": 288, "mean_field_temperature_K": 505, "curie_weiss_temperature_K": -609, "model_keeps_the_order": true, "magnon_bandwidth_meV": 197, "mean_spins_with_what_they_induce_μB": {"Fe": 1.57}, "chief_couplings": [{"pair": "Fe–Fe", "distance_Å": 5.13, "neighbours": 6, "spins": "opposed", "J_meV": -26.1}, {"pair": "Fe–Fe", "distance_Å": 7.25, "neighbours": 12, "spins": "parallel", "J_meV": 0.9}, {"pair": "Fe–Fe", "distance_Å": 8.88, "neighbours": 8, "spins": "opposed", "J_meV": 1.3}, {"pair": "Fe–Fe", "distance_Å": 10.26, "neighbours": 6, "spins": "parallel", "J_meV": -5.0}, {"pair": "Fe–Fe", "distance_Å": 11.47, "neighbours": 12, "spins": "opposed", "J_meV": 0.48}, {"pair": "Fe–Fe", "distance_Å": 11.47, "neighbours": 12, "spins": "opposed", "J_meV": -0.45}]}, "ground_state": {"method": "r²SCAN", "program": "dft", "energy_above_hull_meV_per_atom": 11, "magnetic_order": "antiferromagnetic"}, "notes_on_the_results": {"notes": ["In this calculation it is a metal.", "All of one atom's couplings add up to: Fe +130 meV. In such a sum each counts as positive where it favours this order. The model fades them out between 12 and 24 Å, and each sum is of the faded ones, though the chief couplings are given whole. In the model, parallel spins lie 144 meV per spin above this order, with the structure held.", "In the model this order is stable against every small turn, so no spiral, canting or other order lies lower.", "The magnons are from linear spin-wave theory without anisotropy, and long waves travel at 44 km/s. But the long waves depend too much on distant couplings for that to be given as a value. The higher magnons would be broadened by the electrons' spin flips.", "The response is on a k-mesh of 343 points, with a smearing of 0.1 eV.", "A metal's distant couplings converge slowly. In our test on 142 metals of up to 16 atoms, by the force theorem, a k-mesh 1.5 times as fine, with the couplings faded out by 36 Å, changed the mean-field temperature by a median 1%. It changed those stiffnesses and magnon speeds that we would give as values by a median 3%, and one in ten by over 14%, and it reversed the order's stability against small turns in 9 of the metals."]}, "run_times": {"this_property": ["r²SCAN single point (16 atoms, 4×4×4 k-mesh, spin-polarised, light settings): 12 s on 4 vCPUs (AMD EPYC).", "r²SCAN single point with exchange couplings (16 atoms, 7×7×7 k-mesh, spin-polarised): 6.9 min on 8 vCPUs (Intel Xeon).", "UppASD, classical Heisenberg Monte Carlo temperature scan with the model's ground state and spin waves (2 spins and 436 couplings per cell, supercells of some thousands of spins): 4.0 min on 2 vCPUs (AMD EPYC).", "Together these used 64 vCPU-minutes."]}}